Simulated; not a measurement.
{"formula": "Mn4Co3Rh", "space_group": "I4/mmm", "property": "electric field gradients and quadrupole couplings", "method": {"name": "r²SCAN", "program": "dft", "known_error": "In our tests on 74 crystals, none a known magnet or with a U, 83 quadrupole couplings lay typically 10% from the measured ones, but small ones can be far off, and in four salts with nearly degenerate d orbitals Fe's Mössbauer splittings were mostly 1.6 to 3 times too large."}, "notes": ["The gradients are for atoms at rest. Vzz is the tensor's principal value of largest size. A coupling is the size of eQVzz/h, for the isotope's tabulated quadrupole moment Q (Stone, IAEA, INDC(NDS)-0833, 2021). A site's number counts its element's sites in the structure's order.", "The gradients are those of the magnetic state, whose order, uneven filling of the orbitals or slight distortion can give a site a gradient or an asymmetry that the structure's symmetry forbids. Where it makes a site's atoms differ, the largest is given. An NQR line leaves out the hyperfine field of that order, which would split it.", "The remaining notes are on the crystal's structure and ground state.", "r²SCAN puts the magnetic metals Cr, Fe and Co too low in energy beside many of their compounds, so one that has been made can seem unstable, most of all where that element is among its competing phases.", "r²SCAN can give a metal moments that are too large, or that the real one lacks, and can choose the wrong order.", "r²SCAN's large moments on Mn made several metals' volumes over 5% too large in our tests."], "caution": "Some of these results are doubtful; see the notes after them.", "values": {"sites": {"Mn": {"Vzz_1e21_V_per_m2": -0.04}, "Co1": {"Vzz_1e21_V_per_m2": -0.81, "asymmetry": 0.0, "Vzz_axis": "along c", "isotope": "59Co", "quadrupole_coupling_size_MHz": 8.22, "highest_NQR_line_MHz": 1.76}, "Co2": {"Vzz_1e21_V_per_m2": 0.41, "asymmetry": 0.0, "Vzz_axis": "along c", "isotope": "59Co", "quadrupole_coupling_size_MHz": 4.2, "highest_NQR_line_MHz": 0.901}, "Rh": {"Vzz_1e21_V_per_m2": 0.68, "asymmetry": 0.0}}}, "structure": {"cell": {"a": 4.085, "c": 11.617}, "sites": [["Mn", "8g", 0, 0.5, 0.1292], ["Co", "2a", 0, 0, 0], ["Co", "4e", 0, 0, 0.2497], ["Rh", "2b", 0, 0, 0.5]], "relaxed_in": "r²SCAN", "starting_structure": "a calculated one from the Alexandria database"}, "ground_state": {"method": "r²SCAN", "program": "dft", "energy_above_hull_meV_per_atom": 78, "magnetic_order": "ferromagnetic"}, "notes_on_the_results": {"notes": ["By Löwdin's projections, Co1's d orbitals hold 7.88 electrons, and dxy + dx²−y² − (dxz + dyz)/2 − dz² is 0.00, with z along the axis of Vzz; Co2's d orbitals hold 7.87 electrons, and dxy + dx²−y² − (dxz + dyz)/2 − dz² is −0.01, with z along the axis of Vzz. These counts move charge from anions to cations, so they compare only between sites with like neighbours, and to about 0.03 electron. A positive imbalance makes Vzz more positive, but uneven p orbitals, which aren't counted, often outweigh it.", "At Mn and Rh, a coarser mesh of k-points may change the gradient by up to a quarter, or by 0.04 × 10²¹ V/m² where it is small.", "At Mn the asymmetry comes out as 0.26, and 55Mn's coupling and highest NQR line as 0.281 and 0.083 MHz. Only Vzz is given as a value, and it shows only that the gradient is near zero, since in a metal so small a one may be mostly the k-mesh's noise."]}, "run_times": {"this_property": ["r²SCAN single point with electric field gradients, 2 runs (8 atoms, spin-polarised): 33 s (1,944 k-points) and 63 s (4,000 k-points) on 16 vCPUs (AMD EPYC).", "r²SCAN single point (8 atoms, 864 k-points, spin-polarised): 69 s on 4 vCPUs (AMD EPYC).", "Together these used 30 vCPU-minutes."]}}